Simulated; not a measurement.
{"formula": "Ba3Zr2O7", "space_group": "I4/mmm", "property": "point defect", "of": {"defect": "Ba vacancy", "site": ["Ba", "4e", 0, 0, 0.186]}, "method": {"name": "HSE06 supercell at one k-point, with the atoms held where r²SCAN left them after a search in PBEsol, and corrected for its size", "program": "VASP 6.6.1, with our DFT code for the band gap and the permittivities, and pydefect 0.10.1 for the correction", "known_error": "This sort of defect wasn't checked systematically, but donors' levels deeper than 0.1 eV were 0.3 eV from measured ones on average, and anion vacancies' 0.5 eV; it binds localised holes less deeply than our study in r²SCAN, by up to 2 eV in the widest gaps."}, "notes": ["Only the nearest neighbours are listed, so longer bonds may be left out.", "The remaining notes are on the crystal's structure and ground state.", "The gap in r²SCAN is typically 20 to 30% too narrow, by our tests."], "caution": "Some of these results are doubtful; see the notes after them.", "structure": {"cell": {"a": 4.204, "c": 21.853}, "sites": [["Ba", "2a", 0, 0, 0], ["Ba", "4e", 0, 0, 0.186], ["Zr", "4e", 0, 0, 0.4027], ["O", "2b", 0, 0, 0.5], ["O", "4e", 0, 0, 0.307], ["O", "8g", 0, 0.5, 0.0962]], "relaxed_in": "r²SCAN", "starting_structure": "a calculated one from the Materials Project"}, "values": {"host_band_gap_eV": 4.68, "stable_charges": null, "transition_levels": [{"charges": "+3/-1", "above_valence_band_eV": null, "below_conduction_band_eV": null}, {"charges": "-1/-2", "above_valence_band_eV": 0.81, "below_conduction_band_eV": 3.87}]}, "ground_state": {"method": "r²SCAN", "program": "our DFT code", "energy_above_hull_meV_per_atom": 0, "magnetic_order": "none"}, "notes_on_the_results": {"notes": ["Charges from +4 to −2 were calculated, in a supercell of 108 atoms whose images lie 12.6 Å apart. There, at one mean-value k-point, away from Γ, VASP relaxed 35 defect structures with PBEsol, and then, with r²SCAN, the best at each charge that the defect held. A relaxation stops, often at its first step in the second functional, once it is predicted to gain under 4 meV more in the first or 8 meV in the second, and that gain is counted. One that runs out of steps may have up to 50 meV left. The size correction (after Kumagai and Oba) uses a static permittivity of 24 to 45 by axis. Of two sites it is on the one that is lowest at a charge of −2, by 0.55 eV in PBEsol. Its other charges were started only there, and on another site its levels may differ.", "VASP then ran HSE06 on five of the defect's structures and on the perfect cell, with the atoms held. Those are the states that were stable in r²SCAN or might become so, and the hybrid hasn't tested any other charge. The valence-band top is the perfect cell's highest level, moved by r²SCAN's step from its k-point to the true top, and the gap of 4.7 eV is HSE06's by our DFT code.", "The study in r²SCAN has these doubts. The closed shell at a charge of +2 came out unstable beside a stable open one, from whose structure it wasn't started. So a lower form or spin of it may have been missed, and its energy and levels aren't settled. By this method a hole also traps itself in the perfect crystal, by 0.53 eV, so no more than the rest of its depth binds it to the defect. A charge of +1 may be stable too, since there is only a bound on its energy. The hybrid ran only on its structures, so a level beside a charge of +2 isn't settled here either.", "As the Fermi level rises through the gap, the defect's charge seems to go from +3 to −1, then −2. (+3/−1) isn't settled: at a charge of +1, its electron might trap itself in so polar a crystal, and no distortion that would trap it was calculated. The charge of −1 may not be stable at all, since the state at a charge of +1 may lie lower. (−1/−2) lies 0.81 eV above the valence-band top and 3.87 eV below the conduction-band bottom.", "Counting from the valence-band top, the study from r²SCAN's energies, in the same gap, has (+3/−1) unsettled at 0.58 eV; (−1/−2) at 1.04 eV. That study's energy at a charge of −1 isn't plain r²SCAN's, whose self-interaction tends to spread a carrier. The trapped hole's energy is taken from its orbital, as calculated in the same structure without that carrier. Not all of that study's levels are settled.", "At a charge of −2, its 9 nearest O (at first 2.64 to 2.98 Å away) move about 0.15 Å outwards. At a charge of −1, with one unpaired electron and 78% of the atoms' spin on one O, its 9 nearest O (at first 2.64 to 2.98 Å away) move by up to 0.3 Å outwards. At a charge of +3, with one unpaired electron and 95% of the atoms' spin on two O, one O atom nearby moves 2.7 Å, and then has 1 O at 1.36 Å, and 4 atoms have between them formed 2 O–O bonds of 1.36 to 1.50 Å.", "At a charge of +3, HSE06 leaves a force of 1.4 eV/Å, net of any in the perfect cell, on an atom, so that state might gain up to some tenths of an eV by relaxing. With self-interaction taken out, the study in r²SCAN traps a hole 1.04 eV from the valence-band top, at a charge of −1. Methods can differ by half an eV or more on such a carrier, even on one structure.", "At a charge of +4 at least one starting structure didn't settle, or rearranged the whole cell, and is left out. At a charge of 0 or above, the vacancy's holes can bond the anions around it in many ways. So further starting structures brought those anions together, or moved one towards the empty site. The most promising new structures, if any, were also relaxed in r²SCAN, and count where it finds them clearly lower. A still lower one isn't ruled out.", "These further numbers aren't settled. By HSE06's own states, at +3, +2, 0, −1 and −2, (+3/−1) lies 0.73 eV above the valence-band top.", "HSE06 often makes so wide a gap too narrow, by a few tenths of an eV or, in the widest, by over 2 eV, so levels may lie further from one edge or both than is given, and one just inside the true gap may be missed."]}, "run_times": {"this_property": ["Our DFT code, r²SCAN single point (12 atoms, 64 k-points): 7 s on 4 vCPUs (Intel Xeon 6975P-C).", "Our DFT code, HSE06 single point with band energies (12 atoms, 25 k-points, bands at 5 k-points): 49 s on 16 vCPUs (AMD EPYC).", "Our DFT code, r²SCAN single point with band energies (12 atoms, 147 k-points, bands at 4 k-points): 11 s on 4 vCPUs (AMD EPYC).", "Our DFT code, r²SCAN DFPT Γ-point phonons, permittivity and Born charges with their ground state (12 atoms, 64 k-points, further k-points of its own for the field's response): 58 s on 4 vCPUs (AMD EPYC).", "pydefect, finite-size charge corrections, 44 runs: 2 to 9 s each on 4 vCPUs, summing to 2.1 min.", "Its runs, timed or not, include those on the perfect crystal, and the semilocal search for the defect's structures."]}}